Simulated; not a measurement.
{"formula": "ZrTiZn6", "space_group": "P-6m2", "property": "plasma frequency and Fermi velocity", "method": {"name": "r²SCAN", "program": "The DFT code and BoltzTraP2 26.3.1", "known_error": "In our tests on 28 metals, its plasma frequencies missed the measured ones by 13% in the median and were mostly too high, most of all in the magnets Fe and FeSn, at 1.7 and 2.6 times the measured."}, "notes": ["BoltzTraP2 interpolated the bands from 330 irreducible k-points. The sums over the Fermi surface are at 300 K, without spin–orbit coupling. The plasma frequency is Drude's, unscreened. All electrons are taken to have one mean free path λ, which isn't calculated. Correlations that make electrons heavier are left out."], "structure": {"cell": {"a": 5.722, "c": 4.309}, "sites": [["Zr", "1a", 0, 0, 0], ["Ti", "1d", "1/3", "2/3", 0.5], ["Zn", "3j", 0.5024, 0.4976, 0], ["Zn", "3k", 0.8232, 0.1768, 0.5]], "relaxed_in": "r²SCAN", "starting_structure": "a calculated one from the Alexandria database"}, "values": {"plasma_frequency_eV": 3.9, "rms_fermi_velocity_1e5_m_per_s": 4.02, "resistivity_times_mean_free_path_1e-16_ohm_m2": 14.8, "lowest_plasma_frequency_eV": 3.63, "highest_plasma_frequency_eV": 4.03, "resistivity_times_mean_free_path_along_best_axis_1e-16_ohm_m2": 14.4, "resistivity_times_mean_free_path_along_worst_axis_1e-16_ohm_m2": 15.7}, "ground_state": {"method": "r²SCAN", "program": "dft", "energy_above_hull_meV_per_atom": 36, "magnetic_order": "none"}, "notes_on_the_results": {"notes": ["The plasma frequency is 4.03 eV in the ab plane and 3.63 along c, with a root mean square of 3.90. On their own k-mesh, these sums have 0.55 states per eV and atom at the Fermi level.", "The resistivity times λ is 14.4 × 10⁻¹⁶ Ω m² in the ab plane and 15.7 along c, with a harmonic mean of 14.8."]}, "run_times": {"this_property": ["r²SCAN single point with band energies, 2 runs (8 atoms, 441 k-points): 16 s (bands at 60 k-points) and 16 s (bands at 152 k-points) on 4 vCPUs (AMD EPYC).", "r²SCAN single point with band energies, 3 runs (8 atoms, 441 k-points): from 9 s (bands at 330 k-points) to 13 s (bands at 320 k-points) on 16 vCPUs (AMD EPYC), summing to 35 s.", "BoltzTraP2, band interpolation and Boltzmann transport, 3 runs (8 atoms, 5 bands): from 5 s (60 irreducible k-points) to 6 s (152 irreducible k-points) on 4 vCPUs (AMD EPYC), summing to 16 s.", "Together these used 13 vCPU-minutes."]}}